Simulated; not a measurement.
{"formula": "Ti8C3N4", "space_group": "C2/m", "property": "electric field gradients and quadrupole couplings", "method": {"name": "r²SCAN", "program": "dft", "known_error": "In our tests on 74 crystals, 83 quadrupole couplings of various elements lay typically 10% from the measured ones, and within 25% four times in five, though small ones can be far off."}, "notes": ["The gradients are for atoms at rest. Vzz is the tensor's principal value of largest size. A coupling is the size of eQVzz/h, for the isotope's tabulated quadrupole moment Q (Stone, IAEA, INDC(NDS)-0833, 2021). A site's number counts its element's sites in the structure's order."], "caution": "Some of these results are doubtful; see the notes after them.", "values": {"sites": {"Ti1": {"Vzz_1e21_V_per_m2": 3.01, "asymmetry": 0.92, "isotope": "49Ti", "quadrupole_coupling_size_MHz": 18.0, "highest_NQR_line_MHz": 3.5}, "Ti2": {"Vzz_1e21_V_per_m2": -4.34, "asymmetry": 0.33, "isotope": "49Ti", "quadrupole_coupling_size_MHz": 25.9, "highest_NQR_line_MHz": 5.49}, "Ti3": {"Vzz_1e21_V_per_m2": -2.43, "asymmetry": 0.43, "isotope": "49Ti", "quadrupole_coupling_size_MHz": 14.5, "highest_NQR_line_MHz": 3.06}, "Ti4": {"Vzz_1e21_V_per_m2": 4.07, "asymmetry": 0.64, "isotope": "49Ti", "quadrupole_coupling_size_MHz": 24.3, "highest_NQR_line_MHz": 4.99}, "C1": {"Vzz_1e21_V_per_m2": 0.32, "asymmetry": 0.61}, "C2": {"Vzz_1e21_V_per_m2": -0.29, "asymmetry": 0.12}, "N1": {"Vzz_1e21_V_per_m2": -0.48, "asymmetry": 0.65, "Vzz_axis": "at 29° to its shortest bond (to Ti)", "isotope": "14N", "quadrupole_coupling_size_MHz": 0.237, "highest_NQR_line_MHz": 0.217}, "N2": {"Vzz_1e21_V_per_m2": -0.26, "asymmetry": 0.74, "Vzz_axis": "towards a neighbouring Ti", "isotope": "14N", "quadrupole_coupling_size_MHz": 0.13, "highest_NQR_line_MHz": 0.122}, "N3": {"Vzz_1e21_V_per_m2": -0.35, "asymmetry": 0.73, "Vzz_axis": "at 42° to its shortest bond (to Ti)", "isotope": "14N", "quadrupole_coupling_size_MHz": 0.175, "highest_NQR_line_MHz": 0.163}}}, "structure": {"cell": {"a": 8.531, "b": 8.537, "c": 6.026, "beta": 134.93}, "sites": [["Ti", "4g", 0, 0.2479, 0], ["Ti", "4h", 0, 0.2576, 0.5], ["Ti", "4i", 0.2574, 0, 0.4991], ["Ti", "4i", 0.2585, 0, 0.0147], ["C", "2a", 0, 0, 0], ["C", "4e", 0.25, 0.25, 0], ["N", "2b", 0, 0.5, 0], ["N", "2d", 0, 0.5, 0.5], ["N", "4f", 0.25, 0.25, 0.5]], "relaxed_in": "r²SCAN", "starting_structure": "a calculated one from the Alexandria database"}, "ground_state": {"method": "r²SCAN", "program": "dft", "energy_above_hull_meV_per_atom": 26, "magnetic_order": "none"}, "notes_on_the_results": {"notes": ["At N3, a coarser mesh of k-points changes the gradient by 7%.", "By Löwdin's projections, N1's p orbital along the axis of Vzz holds 1.44 electrons, and the two across it 1.43 each on average; N2's p orbital along the axis of Vzz holds 1.41 electrons, and the two across it 1.41 each on average; N3's p orbital along the axis of Vzz holds 1.44 electrons, and the two across it 1.42 each on average. These counts move charge from anions to cations, so they compare only between sites with like neighbours, and to about 0.03 electron. In our tests an imbalance of under 0.2 electron followed the gradient poorly.", "At Ti1, Ti2, Ti3, Ti4, C1 and C2, a coarser mesh of k-points may change the gradient by up to a quarter, or by 0.04 × 10²¹ V/m² where it is small.", "Where the asymmetry is near 1, Vzz's sign and axis say little."]}, "run_times": {"this_property": ["r²SCAN single point with electric field gradients, 2 runs (15 atoms): 10 s (8×8×8 k-mesh) and 20 s (11×11×11 k-mesh) on 16 vCPUs (AMD EPYC).", "r²SCAN single point (15 atoms, 8×8×8 k-mesh): 17 s on 16 vCPUs (AMD EPYC).", "Together these used 13 vCPU-minutes."]}}